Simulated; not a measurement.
{"formula": "TeSe", "space_group": "Pmmn", "property": "relaxed structure and formation energy", "method": {"name": "r²SCAN+rVV10", "program": "dft", "known_error": "On crystals of molecules or chains in our tests, it missed measured formation enthalpies by 0.07 eV per atom and volumes by 3% on average. Its competing phases and elements may have used any of our builds. Put on one zero, their energies agreed within 0.13 meV per atom in nine of ten, but about one magnetic run in fifty ended in another state."}, "notes": ["DFT took every step of the relaxation. No distortion of lower symmetry was looked for, except any that an order of spins or orbitals brings, so the crystal may be unstable against one.", "The values with spin–orbit coupling rest on a further run, with no atom moved. All the others leave it out.", "The hull is built from a list of measured and predicted phases of these elements, in the same method. Most of those were relaxed by a learned potential and then loosely by DFT, which in a few left the potential's cell as it was.", "A label such as Te1 counts that element's sites, in the structure's order.", "The formation energy is relative to trigonal Te and trigonal Se."], "caution": "Some of these results are doubtful; see the notes after them.", "values": {"formation_energy_eV_per_atom": 0.114, "energy_above_hull_meV_per_atom": 131, "cohesive_energy_eV_per_atom": 2.49, "band_gap_eV": 0.0, "states_at_fermi_level_per_eV_per_atom": 0.15, "unenhanced_sommerfeld_coefficient_mJ_per_K2_per_mol_of_atoms": 0.35, "density_g_per_cm3": 5.07, "volume_Å3_per_atom": 33.8, "magnetic_order": "none", "formation_energy_with_spin_orbit_eV_per_atom": 0.109, "band_gap_with_spin_orbit_eV": 0.0, "states_at_fermi_level_with_spin_orbit_per_eV_per_atom": 0.15, "dimensions_of_bonding": 1, "is_polar": false, "nearest_neighbours_Å": {"Te–Se": 2.53}, "neighbours": {"Te1": "2 Se at 2.53 Å (98° apart)", "Te2": "3 Se (1 at 2.54 and 2 at 2.83 Å)", "Se1": "2 Te at 2.54 Å (102° apart)", "Se2": "3 Te (1 at 2.53 and 2 at 2.83 Å)"}, "lowest_mixture_of_other_formulas": [{"formula": "Te2Se", "space_group": "C2", "share_of_atoms": 0.5, "formation_energy_eV_per_atom": -0.019, "structure_is_from": "our own calculations"}, {"formula": "TeSe2", "space_group": "C2", "share_of_atoms": 0.5, "formation_energy_eV_per_atom": -0.014, "structure_is_from": "the Materials Project"}], "energy_above_that_mixture_meV_per_atom": 131}, "measured": ["Measured on Se0.5Te0.5 (alloy, P3121): optical gap 0.75 eV (approximate, nominal composition, optical absorption)."], "structure": {"origin_choice": 2, "cell": {"a": 5.511, "b": 11.278, "c": 6.527}, "sites": [["Te", "2a", 0.25, 0.25, 0.0632], ["Te", "4e", 0.25, 0.5742, 0.2884], ["Se", "2b", 0.25, 0.75, 0.5325], ["Se", "4e", 0.25, 0.0809, 0.8077]], "relaxed_in": "r²SCAN+rVV10", "before_relaxation": {"source": "a calculated one from the Alexandria database", "space_group": "Pmmn", "origin_choice": 2, "cell": {"a": 5.566, "b": 13.255, "c": 6.763}, "sites": [["Te", "2a", 0.25, 0.25, 0.131], ["Te", "4e", 0.25, 0.5922, 0.2168], ["Se", "2b", 0.25, 0.75, 0.4394], ["Se", "4e", 0.25, 0.0998, 0.8958]]}}, "notes_on_the_results": {"notes": ["The states at the Fermi level are averaged over about 0.1 eV. Its bands overlap so little that this average may be what gives it most of them, so they and the Sommerfeld coefficient are only rough.", "The crystal's relaxation moved far from the starting structure.", "Through its 2 Se, Te1 shares corners with 4 Te (Te–Se–Te 100°). Through its 3 Se, Te2 shares corners with 5 Te (Te–Se–Te 100 to 154°).", "The strongest bonds, judged by their lengths, form chains, and the shortest contact between those is Te–Se at 3.59 Å.", "Started from a learned potential's guess instead, DFT relaxes the crystal into another form, which isn't clearly lower.", "Another structure of this formula, one from the Materials Project in space group P1, lies 129 meV per atom below the crystal. That structure has a formation energy of −0.015 eV per atom and 30.1 Å³ per atom, and is listed with 6 atoms in its primitive cell. On its own mesh of k-points, that structure's gap is 0.8 eV in r²SCAN+rVV10 (a full calculation, which looks between those k-points, may find it up to 1 eV narrower, or closed).", "No moments survive from a start with parallel spins.", "It has no gap, as the valence and conduction bands overlap, by at least 0.18 eV.", "With spin–orbit coupling it has no gap, as the valence and conduction bands overlap by at least 0.12 eV. Without it there is none, as they overlap by at least 0.18 eV. The two overlaps come from different k-points, so a change in them needn't all be the coupling's.", "Its bands, in r²SCAN+rVV10, touch or overlap only slightly, and that functional can close a real gap."]}, "run_times": {"relaxation_and_ground_state": ["The learned potential PET-MAD, first guess at the structure, which DFT may not use (12 atoms): 11 s on 4 vCPUs (AMD EPYC).", "r²SCAN+rVV10 single point, 5 runs (12 atoms): from 16 s (80 k-points, light settings) to 23 s (24 k-points, spin-polarised) on 4 vCPUs (AMD EPYC), summing to 96 s.", "r²SCAN+rVV10 single point, 9 runs (spin-polarised, light settings): from 9 s (12 atoms, 80 k-points) to 21 s (24 atoms, 54 k-points) on 16 vCPUs (AMD EPYC), summing to 2.0 min.", "r²SCAN+rVV10 relaxation, 7 runs (12 atoms): from 10 s (240 k-points, 2 steps) to 72 s (100 k-points, spin-polarised, 15 steps) on 16 vCPUs (AMD EPYC), summing to 3.8 min.", "r²SCAN+rVV10 single point with band energies, 3 runs (12 atoms, 108 k-points): from 11 s (bands at 36 k-points) to 21 s (bands at 131 k-points) on 16 vCPUs (AMD EPYC), summing to 45 s.", "r²SCAN+rVV10 single point with density of states (12 atoms, 64 k-points, 512-point k-mesh for the density of states): 26 s on 16 vCPUs (AMD EPYC).", "r²SCAN+rVV10+SOC single point with density of states (12 atoms, 64 k-points, 512-point k-mesh for the density of states): 5.6 min on 16 vCPUs (AMD EPYC).", "r²SCAN+rVV10+SOC single point with band energies (12 atoms, 64 k-points, bands at 16 k-points): 24 s on 16 vCPUs (AMD EPYC).", "Together these used 3.6 vCPU-hours."]}}